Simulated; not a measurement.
{"formula": "V5S8", "space_group": "P312", "property": "magnetic ground state among collinear orders", "method": {"name": "r²SCAN+rVV10", "program": "dft", "known_error": "On metals of V to Ni other than oxides and halides in our tests, it told rightly whether a magnet has a net moment or is an antiferromagnet in 82 of 96, made strong magnets' net moments 14% too large on average, and gave moments to 13 of 22 that have no magnetic order. Its competing phases and elements may have used any of our builds. Put on one zero, their energies agreed within 0.13 meV per atom in nine of ten, but about one magnetic run in fifty ended in another state."}, "notes": ["The moments are spins alone, and a site's is that within a sphere whose radius is about 0.4 of its atom's shortest bond.", "A label such as V1 counts that element's sites, in the structure's order.", "Plain r²SCAN's moments in the antiferromagnetic metals that we tested were about right where the measured ones are large, but 1 to 2 μB too high where those are about 2 μB or less. Plain r²SCAN also gives moments, small or large, to many metals that have no magnetic order.", "Without a U, r²SCAN+rVV10 can turn an insulating sulfide or selenide with moments into a metal, as r²SCAN did GaV₄S₈ in our tests, though most such metals had no gap in HSE06 either.", "r²SCAN's large moments on V made several metals' volumes over 5% too large in our tests."], "caution": "Some of these results are doubtful; see the notes after them.", "structure": {"cell": {"a": 5.543, "c": 23.675}, "sites": [["V", "1a", 0, 0, 0], ["V", "2g", 0, 0, 0.126], ["V", "2g", 0, 0, 0.3775], ["V", "2h", "1/3", "2/3", 0.1251], ["V", "2h", "1/3", "2/3", 0.2512], ["V", "2h", "1/3", "2/3", 0.3778], ["V", "2i", "2/3", "1/3", 0.1255], ["V", "2i", "2/3", "1/3", 0.3775], ["S", "6l", 0.0013, 0.3345, 0.6845], ["S", "6l", 0.3333, -0.0012, 0.5614], ["S", "6l", 0.3344, 0.0008, 0.064], ["S", "6l", 0.3343, 0.0014, 0.1871]], "relaxed_in": "r²SCAN+rVV10", "starting_structure": "a guess, made by putting other elements into another crystal's structure, and relaxing or resizing it with learned potentials"}, "values": {"magnetic_order": "antiferromagnetic", "kind_of_order_is_decided_in_this_method": false, "net_moment_μB_per_formula_unit": 0.0, "site_moments_μB": {"V1": [1.71, -1.71], "V2": [0.32, -0.32], "V3": [0.66, -0.66], "V4": [0.32, -0.32], "V5": [1.71, -1.71], "V6": [0.11, -0.11], "V7": [0.42, -0.42], "V8": [0.66, -0.66], "S2": [0.04, -0.04, 0.0], "S3": 0.0}, "list_of_orders": [{"order": "the ground state's order (spins opposed in 2/3 of the V3–V8 pairs at 3.20 Å, 1/3 of the V1–V7 pairs at 4.37 Å, 2/3 of the V5–V8 pairs at 4.37 Å and 2/3 of the V3–V5 pairs at 4.37 Å)", "energy_meV_per_magnetic_atom": -4.5}, {"order": "spins opposed in 1/3 of the V3–V8 pairs at 3.20 Å, 1/3 of the V1–V7 pairs at 4.37 Å, 1/3 of the V5–V8 pairs at 4.37 Å and 2/3 of the V3–V5 pairs at 4.37 Å", "energy_meV_per_magnetic_atom": -4.2}, {"order": "spins opposed in 1/3 of the V3–V8 pairs at 3.20 Å, 1/3 of the V1–V7 pairs at 4.37 Å, 2/3 of the V5–V8 pairs at 4.37 Å and 1/3 of the V3–V5 pairs at 4.37 Å", "energy_meV_per_magnetic_atom": -3.9}, {"order": "parallel spins on V1, V3, V5, V7 and V8 with V2 and V4 opposed", "energy_meV_per_magnetic_atom": 0}]}, "ground_state": {"method": "r²SCAN+rVV10", "program": "dft", "energy_above_hull_meV_per_atom": 29}, "notes_on_the_results": {"notes": ["By their coarse meshes of k-points, the list's energies can be several meV off.", "The crystal lies 29 meV per atom above another structure of this formula, one from the Materials Project in space group C2/m.", "The magnetic order is undecided, since the lowest states are too close to rank with confidence. One of them has a net moment of 0.7 μB per formula unit, and the values are for another. Spins are opposed in 2/3 of the V3–V8 pairs at 3.20 Å and in 2/3 of the V3–V5 pairs at 4.38 Å. The spins form alternating (110) layers, 2.8 Å apart.", "This is the lowest state found from 60 collinear starts. The list's distances and energies, per magnetic atom, are from rougher runs with fewer k-points, on the structure relaxed from parallel spins. With the two compared states relaxed and with the full k-points, this state lies 5.5 meV per magnetic atom below the state whose large V spins are parallel. The list leaves out further states, from −3.9 up. The atoms that count as magnetic here are 47% of the V.", "In its magnetic order, a distortion shifts atoms by up to 0.02 Å, which is averaged out in the structure that is given."]}}